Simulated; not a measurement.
{"property": "core-level binding energies and their shifts (XPS)", "surface": "bare RuAl(110)", "species": "H2S (hydrogen sulfide), adsorbed whole. Its S is bonded to 2 Ru of the surface.", "structure_from": "r²SCAN+rVV10 in our DFT code relaxed it, after a search with a learned potential. It's the lowest structure found in which the adsorbate stays whole, but the search also met a lower product of a reaction. In that functional it lies at -1.31 eV from the clean slab and the free adsorbate.", "series": ["Core levels after adsorption of the hydrides of Si, P, S and Cl on bare RuAl(110), changing the element", "Core levels after adsorption of H2S and the thiols, RSH, on bare RuAl(110), changing the group R", "Core levels after adsorption of H2S on bare silicides and aluminides, changing the compound"], "slab": "The slab was cut from the bulk crystal, with 4 atomic layers. The lowest 2 are held at the bulk's places. Here its cell has 32 Ru, 32 Al, S and 2 H in all, on 1.00 nm², which makes 1.00 of the added species per nm².", "definition": "A binding energy is the energy that takes one electron out of that atom's core shell, with the other electrons relaxed and the nuclei held, as in the main line of an X-ray photoelectron spectrum (XPS). It counts from the Fermi level. For a shift from a gas, the clean face's work function is added. A shift is this line less the other, so that a positive one is a higher binding energy. Its initial-state part is the change in the depth of the shell's Kohn–Sham level without a hole, and its final-state part is the rest, which is negative where the hole is better screened. Satellites, multiplets and vibrations are left out.", "method": "Plane-wave PAW DFT in VASP 6.6.1, in r²SCAN, RPBE and PBEsol, all on that one structure, with a cutoff of 450 eV, real-space projectors, Gaussian smearing of 0.15 eV, a Γ-centred 3×3 mesh, and the Coulomb kernel cut off across the vacuum. The PAW files are Ru, Al_GW, S_GW and H. Each energy is the difference of two self-consistent total energies, with and without the hole (ΔSCF). The hole is spherical and has no spin, and the rest of the core is frozen. The runs have no spin. The electron goes to the Fermi level. Our own classical correction, for a charge and its mirror image with the calculated dipole, takes out the repulsion of the hole's periodic images. Charges are Bader's, from critic2, and count the hole's own. They're only a rough guide to a shift, since a hole makes its atom's basin swell, and the border between two atoms of one element moves easily. So a species' gain of Bader electrons overstates what the hole draws from the slab, most of all where its atom is bonded to the surface. A bond here is a distance within about 0.4 Å of the sum of two covalent radii.", "scale": "The calculation gives only differences, so each functional is made to match one measured line of each element, which no shift depends on: S 2p3/2 at 170.2 eV in H2S gas (as given by Jolly, 1980); Ru 3d5/2 at 280 eV from the Fermi level in ruthenium (as given by the X-Ray Data Booklet); Al 2p3/2 at 72.7 eV from the Fermi level in aluminium (as given by Preobrajenski et al., 2021).", "known_errors": "Our lab check was on faces of metals, clean and with atoms or small molecules. r²SCAN missed 19 measured shifts of the substrate's own top atoms by 0.07 eV on average, or 20% of their mean size (RPBE by 0.06 eV and PBEsol by 0.06 eV), and by 0.1 at most, and had the right sign in 15 of the 15 of 0.2 eV or more. It missed 34 binding energies by 0.20 eV on average, or 0.05% (RPBE by 0.26 eV and PBEsol by 0.27 eV), and by 0.7 at most. In a change of those from one species or surface to another it missed by 0.29 eV, or 23% of the changes' mean size. That met our own marks. It had no case like this one, with such a species on this sort of substrate, so these values' errors may be larger. The scale of Ru and Al is set in a metallic crystal, and carries over to other materials less well. On such scales r²SCAN's binding energies of gases were off from measurements by -0.1 to +0.1 eV for Sn, -1.2 to -0.3 eV for Ti, -1.1 to -0.3 eV for Cr, +0.3 to +0.4 eV for Fe and +0.2 to +0.9 eV for Co (at most 0.3%), and no other element was tested. A distance between such a line and another element's has that error too, and shifts between like compounds should be surer. On the molecules by which we chose the PAW files, r²SCAN's shifts differed on average from those of all-electron PySCF, whose whole core relaxes, by 0.29 eV for S (6%; 6 molecules; 0.05 eV in the final-state part alone), 0.34 eV for Ru (5%; 3 molecules; 0.07 eV in the final-state part alone) and 0.15 eV for Al (6%; 6 molecules; 0.09 eV in the final-state part alone). In tests on Al, Cu or Ru, a line moved by 0.02 eV on average and 0.07 at most with the holes twice as far apart, at the same coverage (6 holes, in PBEsol); by 0.01 eV on average and 0.02 at most with a finer k-mesh (6 holes, in PBEsol); by 0.04 eV on average and 0.14 at most with a cutoff of 600 eV and exact projectors (6 holes, in r²SCAN). At the top of a tall species the holes' distance moved one by 0.11 eV. No thicker slab of a metal was tested. No shift of a surface species from a free molecule was checked against measurements, and such a one also has the error of the face's vacuum level. The lines are for this coverage, and include the field of the species in the other cells. In three PBEsol tests outside metals, a quarter of the coverage moved a line by 0.14 to 0.37 eV, or 14 to 27% of the species' change to the vacuum level. A line also depends on its structure: bonds 0.02 Å shorter moved one molecule's Hf 4f by 0.22 eV.", "substrate": {"about": "Its own lines are of a hole in a supercell of 128 atoms of the bulk crystal, at the slab's calculated lattice. The scales' crystals have lattices of their own, so even a pure metal's line can differ a little from the one that sets its scale.", "binding_energy_eV": {"Ru 3d5/2": {"r²SCAN": 278.67, "RPBE": 278.71, "PBEsol": 278.68}, "Al 2p3/2": {"r²SCAN": 71.62, "RPBE": 71.71, "PBEsol": 71.67}}, "clean_face's_work_function_eV": {"r²SCAN": 4.75, "RPBE": 4.58, "PBEsol": 4.8}, "work_function_with_the_species_in_r²SCAN_eV": 4.15}, "lines": [{"line": "S 2p3/2", "atom": "S1", "which_is": "S in H2S, bonded to 2 H, and to 2 Ru of the surface", "atoms_like_it_with_itself": 1, "bond_lengths_ang": {"H": [1.36, 1.36], "surface Ru": [2.31, 2.31]}, "height_over_the_clean_face's_outermost_heavy_atom_ang": 1.9, "binding_energy_eV": {"r²SCAN": 164.29, "RPBE": 164.23, "PBEsol": 164.23}, "shifts": [{"from": "free H2S's S bonded to 2 H", "eV": {"r²SCAN": -1.16, "RPBE": -1.39, "PBEsol": -1.17}, "initial-state_part_in_r²SCAN_eV": 2.73, "final-state_part_in_r²SCAN_eV": -3.89}], "in_r²SCAN": {"bader_charge_without_and_with_the_hole_e": [-0.04, -0.32], "species'_gain_of_bader_electrons_with_the_hole": 0.84, "correction_for_the_hole's_images_already_included_eV": 0.0}}, {"line": "Ru 3d5/2", "atom": "Ru2", "which_is": "surface Ru bonded to 6 Al and 4 Ru, and to S of the species", "atoms_like_it_with_itself": 2, "bond_lengths_ang": {"Al": [2.58, 2.58, 2.62, 2.62, 2.63, 2.7], "Ru": [2.92, 2.98, 3.07, 3.07], "species S": [2.31]}, "height_over_the_clean_face's_outermost_heavy_atom_ang": 0.1, "binding_energy_eV": {"r²SCAN": 278.84, "RPBE": 278.86, "PBEsol": 278.84}, "shifts": [{"from": "the substrate's own line", "eV": {"r²SCAN": 0.18, "RPBE": 0.16, "PBEsol": 0.15}, "initial-state_part_in_r²SCAN_eV": 0.25, "final-state_part_in_r²SCAN_eV": -0.07}], "in_r²SCAN": {"bader_charge_without_and_with_the_hole_e": [-1.55, -1.41], "correction_for_the_hole's_images_already_included_eV": 0.0}}], "agreement_of_the_functionals": {"shifts_whose_sign_they_agree_on": 2, "shifts_whose_sign_they_disagree_on": 0, "their_mean_span": "0.13 eV, or 19% of the shifts' mean size"}, "clean_face's_top_atoms'_binding_energies_in_r²SCAN_eV": ["Ru bonded to 6 Al and 4 Ru, 0.0 Å deep: 278.53", "Ru bonded to 8 Al and 6 Ru, 2.1 Å deep: 278.81"], "structure": {"about": "In Å, with z along the outward normal. The atoms with lines are numbered, and the rest of the species and the slab's nearest atoms follow.", "cell_ang": [[11.907, 0.0, 0.0], [-5.954, 8.42, 0.0], [0.0, 0.0, 20.0]], "atoms": ["S1 0.00 0.00 0.00", "Ru2 1.46 0.00 -1.79", "H 0.01 0.98 0.95", "H -0.01 -0.98 0.94", "Ru -1.46 0.00 -1.79", "Al 2.95 -2.10 -1.91", "Al 2.95 2.11 -1.91", "Al 0.00 0.00 -3.96", "Al 0.00 -2.17 -2.01", "Al 0.00 2.18 -2.00", "Al 2.97 0.01 -4.02", "Ru 4.43 0.01 -1.93", "Ru 1.50 -2.10 -4.02", "Ru 1.49 2.11 -4.02"]}, "run_times": ["the ground state of a slab in VASP, in PBEsol and then RPBE and then r²SCAN (67 atoms): 1,268 s on 16 vCPUs (AMD EPYC).", "a core hole of a slab in VASP, in PBEsol and then RPBE and then r²SCAN, 2 runs (67 atoms): 1,034 to 1,073 s each on 16 vCPUs (AMD EPYC, Intel Xeon)."]}